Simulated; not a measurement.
{"series": "Pd in place of Cu at the grain boundaries of CuAl2 (θ phase)", "what_changes": "the boundary", "about": "These values are gathered from the members' own records, and the series may have further members that aren't given here. A pair of members is compared in the methods that have both. The methods disagree on it if two put it in opposite orders, each by more than any stated margin, and it's otherwise too close to tell if one is within that margin. Signs are counted likewise. A percentage is null where the mean size is within the margin. Agreement between methods doesn't show that they're right.", "quantities": [{"quantity": "segregation energy, in eV: the guest's lowest form at the boundary less its lowest in the bulk, so negative where it's bound", "methods_and_checks": ["r²SCAN relaxations, from a learned potential's search, with the other methods as single points on those structures, scaled to their own lattices. They're at 0 K, with one guest in a small periodic cell. A guest is kept to its named sort of site, in the bulk too, though it may prefer another. In our tests on 6 cases in conducting compounds, twice the area moved the lowest segregation energy by 0.03 eV on average (3% of the mean size, and at most 0.05 eV), and the change in the work of separation by 0.02 eV on average (2% of the mean size, and at most 0.03 eV). Harder searches on other potentials found a form over 0.05 eV lower, in the bulk or at the boundary, in 1 of 20 random cases, and on the faces in 1 of 20. The wider cells were of NiAl, RuAl and TiN, the searches were in those, ZrN and TaN, and neither had a silicide or an antisite. Too few measurements could be compared to pass or fail our segregation energies in conducting compounds. Against the only one, a loosely measured free energy in NiAl, r²SCAN bound the guest too strongly, by 438% of the measured size."], "members": [{"member": "Σ5 (310)[001] symmetric tilt boundary", "r²SCAN": -0.06, "PBEsol": -0.05, "RPBE": -0.05}, {"member": "(211) twin boundary", "r²SCAN": -0.17, "PBEsol": -0.13, "RPBE": -0.13}], "agreement": {"margin": 0.05, "all methods": {"on_each_member's_sign": {"agree": 1, "disagree": 0, "too_close_to_tell": 1}, "on_each_pair's_order": {"agree": 1, "disagree": 0}}, "PBEsol against r²SCAN": {"on_each_member's_sign": {"agree": 1, "disagree": 0, "too_close_to_tell": 1}, "on_each_pair's_order": {"agree": 1, "disagree": 0}, "mean_difference": 0.025, "mean_absolute_difference_as_percent_of_the_mean_size": 21.7, "mean_absolute_difference_in_changes_between_members_as_percent_of_their_mean_size": 27.3}, "RPBE against r²SCAN": {"on_each_member's_sign": {"agree": 1, "disagree": 0, "too_close_to_tell": 1}, "on_each_pair's_order": {"agree": 1, "disagree": 0}, "mean_difference": 0.025, "mean_absolute_difference_as_percent_of_the_mean_size": 21.7, "mean_absolute_difference_in_changes_between_members_as_percent_of_their_mean_size": 27.3}}}, {"quantity": "change in the ideal work of separation, in eV for each guest, when the boundary is parted into two free faces, with the guest in its lowest form on or just under either face", "methods_and_checks": ["r²SCAN relaxations, from a learned potential's search, with the other methods as single points on those structures, scaled to their own lattices. They're at 0 K, with one guest in a small periodic cell. A guest is kept to its named sort of site, in the bulk too, though it may prefer another. In our tests on 6 cases in conducting compounds, twice the area moved the lowest segregation energy by 0.03 eV on average (3% of the mean size, and at most 0.05 eV), and the change in the work of separation by 0.02 eV on average (2% of the mean size, and at most 0.03 eV). Harder searches on other potentials found a form over 0.05 eV lower, in the bulk or at the boundary, in 1 of 20 random cases, and on the faces in 1 of 20. The wider cells were of NiAl, RuAl and TiN, the searches were in those, ZrN and TaN, and neither had a silicide or an antisite. Too few measurements could be compared to pass or fail our changes to cohesion in conducting compounds. r²SCAN had the right sign for 0 of 2 guests that mechanical tests find to strengthen NiAl's boundaries, or for 2 of 2 with the guest left where the cut finds it. No other compound was checked."], "members": [{"member": "Σ5 (310)[001] symmetric tilt boundary", "r²SCAN": 0.1, "PBEsol": 0.11, "RPBE": 0.1}, {"member": "(211) twin boundary", "r²SCAN": -0.02, "PBEsol": -0.01, "RPBE": -0.01}], "agreement": {"margin": 0.05, "all methods": {"on_each_member's_sign": {"agree": 1, "disagree": 0, "too_close_to_tell": 1}, "on_each_pair's_order": {"agree": 1, "disagree": 0}}, "PBEsol against r²SCAN": {"on_each_member's_sign": {"agree": 1, "disagree": 0, "too_close_to_tell": 1}, "on_each_pair's_order": {"agree": 1, "disagree": 0}, "mean_difference": 0.01, "mean_absolute_difference_as_percent_of_the_mean_size": 16.7, "mean_absolute_difference_in_changes_between_members_as_percent_of_their_mean_size": 0.0}, "RPBE against r²SCAN": {"on_each_member's_sign": {"agree": 1, "disagree": 0, "too_close_to_tell": 1}, "on_each_pair's_order": {"agree": 1, "disagree": 0}, "mean_difference": 0.005, "mean_absolute_difference_as_percent_of_the_mean_size": 8.3, "mean_absolute_difference_in_changes_between_members_as_percent_of_their_mean_size": 8.3}}}]}